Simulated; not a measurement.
{"formula": "Ag2MgSnS4", "space_group": "I-4", "property": "self-trapping of a carrier as a small polaron", "of": {"carrier": "electron"}, "method": {"name": "r²SCAN supercell at one k-point, searched from several distortions in PBEsol, with the carrier's self-interaction avoided by taking its energy from an orbital of the distorted, neutral cell and its forces from a run with a twentieth of it, and corrected for the cell's size", "program": "VASP 6.6.1, with our DFT code for the permittivities, and pydefect 0.10.1 for the correction", "known_error": "In 34 cases in oxides and halides, of which only three were free holes, it agreed with measurement on whether a carrier traps itself."}, "notes": ["The supercell has 48 atoms, and its images lie 10.8 Å apart. In that cell, at one mean-value k-point, away from Γ, VASP relaxed one starting distortion with PBEsol, and then with r²SCAN the lowest that stayed localised. In r²SCAN, at that k-point, the undistorted cell's lowest empty orbital is 57% on S, 25% on Sn and 16% on Ag, counting only what lies within spheres about the atoms, which would miss much of it if it is s-like. The electron's level is the energy of the lowest empty orbital of the distorted, neutral cell.", "A starting distortion around a single atom was calculated for Sn, and for no other element.", "The values leave out spin–orbit coupling.", "The remaining notes are on the crystal's structure and ground state.", "r²SCAN puts Cu's and Ag's filled d levels too high, so such a compound's gap is typically 0.6 to 1.1 eV too narrow, and can close."], "structure": {"cell": {"a": 5.84, "c": 11.214}, "sites": [["Ag", "2a", 0, 0, 0], ["Ag", "2c", 0, 0.5, 0.25], ["Mg", "2b", 0, 0, 0.5], ["Sn", "2d", 0, 0.5, 0.75], ["S", "8g", 0.2306, 0.254, 0.6254]], "relaxed_in": "r²SCAN", "starting_structure": "a calculated one from the Alexandria database"}, "values": {"trapping_energy_eV": 0.0}, "ground_state": {"method": "r²SCAN", "program": "our DFT code", "energy_above_hull_meV_per_atom": 5, "magnetic_order": "none"}, "notes_on_the_results": {"notes": ["A localised electron is only metastable, and costs 0.40 eV more than a free one at the conduction-band bottom. So the trapping energy is given as 0. Its level lies 0.14 eV below that edge, and the distortion costs 0.54 eV.", "28% of its orbital is on one Sn, with 52% in all on four S nearby. The Sn's 4 bonds to S, of 2.41 Å, lengthen by 0.14 Å.", "These energies already include pydefect's correction for the cell's small size, mostly for the ions' polarisation beyond it. It lowers the electron's energy by 0.09 eV and deepens its level by 0.19 eV, but those parts depend on the supercell, and only the totals belong to the crystal. The correction uses a high-frequency permittivity of 5.8 to 5.9 by axis, and a static permittivity of 8.4."]}, "run_times": {"this_property": ["Our DFT code, r²SCAN single point (8 atoms, 4×4×4 k-mesh): 9 s on 4 vCPUs (Intel Xeon).", "Our DFT code, r²SCAN DFPT Γ-point phonons, permittivity and Born charges with their ground state (8 atoms, 128 k-points, further k-points of its own for the field's response): 54 s on 16 vCPUs (AMD EPYC).", "pydefect, finite-size charge corrections, 2 runs: 4 to 5 s each on 4 vCPUs (AMD EPYC)."]}}